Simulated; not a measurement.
{"formula": "KBiZn2Cl8", "space_group": "R-3", "property": "relaxed structure and formation energy", "method": {"name": "r²SCAN+rVV10", "program": "dft"}, "notes": ["The values with spin–orbit coupling rest on a further run, with no atom moved. All the others leave it out. In our tests on four compounds of Pb, formation energies lay 0.12 eV per atom below measured enthalpies on average without the coupling, and 0.03 below with it.", "The hull is built from a list of measured and predicted phases of these elements, in the same method. Most of those were relaxed by a learned potential and then loosely by DFT, which in a few left the potential's cell as it was.", "Without spin–orbit coupling, which lowers free atoms of Tl, Pb, Bi and Po, the cohesive energy is too high.", "A label such as Cl1 counts that element's sites, in the structure's order.", "The formation energy is relative to bcc K, rhombohedral Bi, hcp Zn and Cl₂ molecules.", "Our list of phases has no other structure of this formula, so none was compared.", "Without spin–orbit coupling, the gap in r²SCAN+rVV10 of a compound of Pb, Bi or Po can be far wider than the real one, as it is in PbTe and Bi₂Te₃.", "With spin–orbit coupling a gap in r²SCAN+rVV10 is usually too narrow, so it needn't be nearer the real one than the gap without."], "values": {"formation_energy_eV_per_atom": -1.485, "energy_above_hull_meV_per_atom": 44, "cohesive_energy_eV_per_atom": 2.93, "band_gap_eV": 3.73, "gap_is_direct": false, "least_direct_gap_eV": 3.87, "density_g_per_cm3": 3.48, "volume_Å3_per_atom": 26.33, "magnetic_order": "none", "formation_energy_with_spin_orbit_eV_per_atom": -1.447, "band_gap_with_spin_orbit_eV": 2.7, "least_direct_gap_with_spin_orbit_eV": 2.75, "dimensions_of_bonding": 3, "is_polar": false, "nearest_neighbours_Å": {"Zn–Cl": 2.18, "Bi–Cl": 2.72, "K–Cl": 3.57}, "neighbours": {"K": "12 Cl (6 at 3.57 and 6 at 3.66 Å) [KCl₁₂ cuboctahedron]", "Bi": "6 Cl at 2.72 Å [BiCl₆ octahedron]", "Zn": "4 Cl (1 at 2.18 and 3 at 2.29 Å) [ZnCl₄ tetrahedron]", "Cl1": "1 Zn at 2.18 Å and 3 K at 3.66 Å", "Cl2": "1 Zn at 2.29 Å, 1 Bi at 2.72 Å (Zn–Cl–Bi 121°) and 1 K at 3.57 Å"}, "lowest_mixture_of_other_formulas": [{"formula": "ZnCl2", "space_group": "P4_2/nmc", "share_of_atoms": 0.5, "formation_energy_eV_per_atom": -1.424, "structure_is_from": "the Materials Project"}, {"formula": "K2BiCl5", "space_group": "Pnma", "share_of_atoms": 0.333, "formation_energy_eV_per_atom": -1.835, "structure_is_from": "Alexandria"}, {"formula": "BiCl3", "space_group": "Cmc2_1", "share_of_atoms": 0.167, "formation_energy_eV_per_atom": -1.23, "structure_is_from": "our own calculations"}], "energy_above_that_mixture_meV_per_atom": 44}, "structure": {"cell": {"a": 6.341, "c": 27.224}, "sites": [["K", "3a", 0, 0, 0], ["Bi", "3b", 0, 0, 0.5], ["Zn", "6c", 0, 0, 0.2548], ["Cl", "6c", 0, 0, 0.3349], ["Cl", "18f", 0.0091, 0.3177, 0.8911]], "relaxed_in": "r²SCAN+rVV10", "before_relaxation": {"source": "a calculated one from the Alexandria database", "space_group": "R-3", "cell": {"a": 6.494, "c": 29.464}, "sites": [["K", "3a", 0, 0, 0], ["Bi", "3b", 0, 0, 0.5], ["Zn", "6c", 0, 0, 0.2495], ["Cl", "6c", 0, 0, 0.3244], ["Cl", "18f", 0.0036, 0.3253, 0.8885]]}}, "notes_on_the_results": {"notes": ["DFT reaches this structure both by itself and after a learned potential has taken the relaxation's first steps. No distortion of lower symmetry was looked for, except any that an order of spins or orbitals brings, so the crystal may be unstable against one.", "Through its 6 Cl, Bi shares corners with 6 Zn. Through its 4 Cl, Zn shares corners with 3 Bi. That count leaves out K.", "No moments survive from a start with parallel spins.", "The band gap is indirect, from a point near k = (0.66, −0.33, 0.51) to the zone-boundary point k = (0, 0, 1.5). The least direct gap lies at a point near k = (0.59, −0.2, 0.64). Here k is in the reciprocal axes of the conventional cell."], "on_the_method": {"known_error": "On compounds with a large volume per atom in our tests, it missed measured formation enthalpies by 0.06 eV per atom and volumes by 1.7% on average. Its competing phases and elements may have used any of our builds. Put on one zero, their energies agreed within 0.13 meV per atom in nine of ten, but about one magnetic run in fifty ended in another state."}}, "run_times": {"relaxation_and_ground_state": ["The learned potential PET-MAD, first guess at the structure, which DFT may not use (12 atoms): 10 s on 4 vCPUs (AMD EPYC).", "r²SCAN+rVV10 single point, 3 runs (12 atoms): from 9 s (25 k-points) to 18 s (32 k-points, spin-polarised) on 4 vCPUs (Intel Xeon), summing to 44 s.", "r²SCAN+rVV10 relaxation, 2 runs (12 atoms): 8 s (196 k-points, 2 steps) and 14 s (32 k-points, 7 steps) on 16 vCPUs (Intel Xeon).", "r²SCAN+rVV10 relaxation, 2 runs (12 atoms, 25 k-points): 9 s (2 steps) and 17 s (7 steps) on 4 vCPUs (Intel Xeon).", "r²SCAN+rVV10 single point with band energies, 2 runs (12 atoms, 32 k-points): 4 s (bands at 33 k-points) and 5 s (bands at 51 k-points) on 16 vCPUs (AMD EPYC).", "r²SCAN+rVV10 single point with band energies (12 atoms, 32 k-points, bands at 30 k-points): 16 s on 4 vCPUs (Intel Xeon).", "r²SCAN+rVV10+SOC single point with band energies, 2 runs (12 atoms, 25 k-points): 12 s (bands at 10 k-points) and 13 s (with a search for the band edges over many further k-points) on 16 vCPUs (Intel Xeon).", "Together these used 21 vCPU-minutes."]}}